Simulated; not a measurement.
{"formula": "SrAl2O4", "space_group": "P2_1", "property": "phonon spectrum", "method": {"name": "harmonic phonons by finite displacements in r²SCAN", "program": "The DFT code for the forces and phonopy 4.13 for the interpolation, with our own scripts for the force constants and sums", "known_error": "In our tests of r²SCAN on insulators without moments, the highest optical frequency at Γ, without any longitudinal shift, was typically 1.3% from the measured one (91 crystals) and the entropy at 298 K 1.2% (62), with nine in ten within about 6 and 4%, but one soft polar mode was 30% too low."}, "notes": ["The force constants are from frozen waves at 12 distinct wavevectors, on a superlattice that is at least 16 Å across.", "The LO–TO splitting is from Born charges and ε∞ found by perturbation theory with r²SCAN.", "The optical frequencies at Γ are without the shift of the longitudinal modes.", "The sums over the modes are given whether or not the crystal survives to each temperature, and leave out anharmonicity and thermal expansion.", "An instability between the calculated wavevectors could be missed, as could a weak one to a uniform strain.", "The Debye temperature is that of a Debye spectrum with the same mean frequency, and can lie far from the usual one, which rests on the sound waves.", "The dispersion's lines are in the reciprocal axes of the conventional cell, and run from Γ up to the wave that doubles the primitive cell. A point with * is interpolated, which is least sure for the lowest branches, and can make a real mode imaginary. At ζ = 0 the longitudinal modes have their shift for that direction.", "Wavevectors q are in the reciprocal axes of the conventional cell.", "The remaining notes are on the crystal's structure and ground state.", "The gap in r²SCAN is typically 20 to 30% too narrow, by our tests."], "values": {"has_imaginary_modes": false, "highest_frequency_cm-1": 938, "optical_frequencies_at_gamma_cm-1": [71, 76, 87, 104, 106, 107, 112, 114, 119, 126, 133, 133, 139, 144, 155, 165, 172, 176, 187, 188, 223, 225, 235, 236, 243, 246, 260, 266, 275, 282, 296, 301, 302, 312, 346, 358, 362, 364, 385, 391, 393, 406, 407, 416, 421, 429, 436, 441, 444, 464, 483, 495, 533, 556, 585, 595, 614, 626, 645, 648, 652, 662, 678, 697, 713, 777, 790, 794, 799, 810, 810, 821, 836, 846, 852, 853, 881, 891, 895, 896, 898], "highest_longitudinal_frequency_at_gamma_cm-1": 938, "frequencies_at_zone_boundary_cm-1": {"q = (1/2, 0, 0)": [54, 73, 84, 89, 91, 95, 97, 100, 108, 112, 128, 129, 135, 139, 142, 155, 158, 160, 170, 188, 192, 197, 208, 214, 222, 223, 232, 242, 251, 258, 268, 272, 280, 285, 294, 300, 311, 325, 334, 351, 357, 376, 376, 380, 397, 400, 406, 417, 426, 435, 439, 444, 491, 502, 532, 534, 548, 560, 579, 610, 625, 645, 653, 660, 688, 694, 726, 734, 794, 796, 803, 805, 815, 817, 826, 842, 856, 862, 864, 864, 880, 889, 918, 922], "q = (0, 0, 1/2)": [56, 58, 66, 73, 76, 83, 99, 103, 105, 113, 119, 122, 136, 140, 146, 149, 153, 153, 158, 163, 168, 170, 192, 194, 212, 221, 241, 246, 252, 253, 260, 274, 302, 303, 311, 328, 335, 339, 351, 353, 372, 374, 397, 399, 403, 414, 415, 421, 432, 436, 442, 450, 490, 493, 499, 510, 580, 586, 591, 594, 636, 647, 651, 652, 666, 678, 701, 707, 787, 791, 796, 800, 811, 819, 831, 833, 848, 850, 882, 887, 895, 897, 910, 921], "q = (1/2, 1/2, 0)": [60, 60, 90, 90, 94, 94, 102, 102, 115, 115, 125, 125, 138, 138, 144, 144, 166, 166, 177, 177, 191, 191, 214, 214, 240, 240, 248, 248, 251, 251, 267, 267, 281, 281, 294, 294, 303, 303, 355, 355, 363, 363, 375, 375, 389, 389, 421, 421, 430, 430, 436, 436, 485, 485, 538, 538, 554, 554, 612, 612, 634, 634, 661, 661, 682, 682, 720, 720, 793, 793, 805, 805, 816, 816, 835, 835, 861, 861, 870, 870, 884, 884, 918, 918], "q = (0, 1/2, 0)": [60, 60, 70, 70, 91, 91, 102, 102, 109, 109, 122, 122, 129, 129, 146, 146, 154, 154, 168, 168, 179, 179, 201, 201, 212, 212, 235, 235, 250, 250, 264, 264, 292, 292, 325, 325, 338, 338, 352, 352, 376, 376, 397, 397, 410, 410, 419, 419, 426, 426, 442, 442, 483, 483, 516, 516, 570, 570, 602, 602, 634, 634, 662, 662, 683, 683, 706, 706, 787, 787, 799, 799, 814, 814, 830, 830, 851, 851, 878, 878, 900, 900, 917, 917], "q = (0, 1/2, 1/2)": [65, 65, 80, 80, 91, 91, 99, 99, 115, 115, 128, 128, 140, 140, 146, 146, 154, 154, 161, 161, 173, 173, 192, 192, 205, 205, 221, 221, 244, 244, 268, 268, 313, 313, 328, 328, 349, 349, 358, 358, 366, 366, 381, 381, 403, 403, 423, 423, 432, 432, 440, 440, 501, 501, 512, 512, 581, 581, 586, 586, 638, 638, 659, 659, 685, 685, 697, 697, 792, 792, 794, 794, 812, 812, 833, 833, 846, 846, 878, 878, 905, 905, 917, 917], "q = (1/2, 1/2, 1/2)": [66, 66, 90, 90, 95, 95, 110, 110, 112, 112, 121, 121, 130, 130, 144, 144, 156, 156, 175, 175, 198, 198, 209, 209, 230, 230, 247, 247, 257, 257, 272, 272, 294, 294, 299, 299, 323, 323, 331, 331, 350, 350, 375, 375, 397, 397, 416, 416, 431, 431, 441, 441, 499, 499, 512, 512, 588, 588, 593, 593, 635, 635, 660, 660, 689, 689, 708, 708, 794, 794, 807, 807, 813, 813, 837, 837, 856, 856, 872, 872, 888, 888, 919, 919], "q = (1/2, 0, 1/2)": [69, 73, 74, 81, 91, 93, 100, 107, 113, 118, 122, 132, 133, 137, 140, 154, 157, 165, 174, 176, 189, 196, 201, 206, 221, 223, 237, 240, 248, 250, 271, 281, 285, 296, 301, 309, 318, 327, 331, 347, 351, 366, 366, 378, 381, 407, 417, 425, 426, 432, 438, 447, 504, 511, 515, 517, 563, 580, 587, 598, 624, 633, 652, 653, 702, 705, 715, 719, 795, 795, 803, 808, 813, 815, 827, 843, 850, 857, 864, 872, 880, 896, 919, 922]}, "dispersion_cm-1": {"(ζ, 0, 0)": {"ζ = 0": [0, 0, 0, 75, 76, 87, 105, 107, 112, 112, 114, 123, 126, 133, 133, 139, 144, 155, 165, 173, 176, 188, 215, 223, 227, 235, 236, 243, 246, 260, 266, 276, 283, 296, 301, 302, 312, 346, 358, 363, 364, 385, 391, 394, 407, 412, 416, 423, 429, 437, 441, 463, 464, 485, 495, 533, 556, 585, 595, 619, 626, 648, 652, 662, 668, 689, 697, 713, 786, 790, 794, 806, 810, 821, 821, 845, 846, 853, 877, 882, 891, 895, 898, 936], "ζ = 1/4": [52, 62, 69, 80, 89, 94, 103, 104, 108, 112, 114, 119, 133, 139, 143, 147, 154, 159, 168, 178, 183, 195, 200, 209, 215, 219, 231, 237, 255, 261, 264, 276, 284, 289, 295, 311, 323, 338, 342, 357, 361, 377, 390, 394, 402, 405, 414, 417, 421, 429, 440, 452, 483, 501, 517, 526, 554, 567, 589, 604, 631, 643, 649, 665, 683, 695, 699, 738, 791, 792, 799, 805, 811, 818, 824, 844, 851, 852, 865, 874, 888, 891, 912, 930], "ζ = 1/2": [54, 73, 84, 89, 91, 95, 97, 100, 108, 112, 128, 129, 135, 139, 142, 155, 158, 160, 170, 188, 192, 197, 208, 214, 222, 223, 232, 242, 251, 258, 268, 272, 280, 285, 294, 300, 311, 325, 334, 351, 357, 376, 376, 380, 397, 400, 406, 417, 426, 435, 439, 444, 491, 502, 532, 534, 548, 560, 579, 610, 625, 645, 653, 660, 688, 694, 726, 734, 794, 796, 803, 805, 815, 817, 826, 842, 856, 862, 864, 864, 880, 889, 918, 922]}, "(0, ζ, 0)": {"ζ = 0": [0, 0, 0, 71, 78, 87, 104, 106, 110, 114, 116, 119, 129, 133, 137, 139, 146, 155, 172, 174, 176, 187, 208, 223, 225, 235, 236, 243, 248, 260, 266, 275, 282, 296, 301, 302, 312, 346, 358, 362, 364, 385, 393, 393, 406, 408, 421, 427, 435, 436, 444, 454, 465, 483, 495, 534, 556, 585, 599, 614, 627, 645, 652, 658, 678, 682, 701, 713, 777, 794, 799, 799, 810, 819, 827, 836, 852, 853, 881, 890, 892, 896, 898, 927], "ζ = 1/4*": [32, 36, 59, 78, 80, 88, 102, 104, 110, 112, 118, 122, 123, 134, 139, 143, 149, 157, 166, 174, 179, 186, 206, 212, 214, 225, 235, 240, 250, 252, 263, 272, 284, 296, 312, 317, 319, 345, 354, 361, 368, 383, 393, 395, 406, 410, 419, 424, 432, 433, 442, 444, 476, 483, 502, 528, 559, 582, 597, 611, 628, 641, 656, 662, 680, 683, 701, 711, 780, 792, 799, 799, 812, 817, 827, 834, 851, 852, 878, 884, 897, 898, 906, 925], "ζ = 1/2": [60, 60, 70, 70, 91, 91, 102, 102, 109, 109, 122, 122, 129, 129, 146, 146, 154, 154, 168, 168, 179, 179, 201, 201, 212, 212, 235, 235, 250, 250, 264, 264, 292, 292, 325, 325, 338, 338, 352, 352, 376, 376, 397, 397, 410, 410, 419, 419, 426, 426, 442, 442, 483, 483, 516, 516, 570, 570, 602, 602, 634, 634, 662, 662, 683, 683, 706, 706, 787, 787, 799, 799, 814, 814, 830, 830, 851, 851, 878, 878, 900, 900, 917, 917]}, "(0, 0, ζ)": {"ζ = 0": [0, 0, 0, 74, 76, 87, 106, 107, 112, 112, 114, 120, 126, 133, 134, 139, 144, 164, 165, 176, 179, 188, 204, 223, 226, 235, 236, 243, 246, 260, 266, 275, 282, 296, 301, 302, 312, 346, 358, 364, 366, 388, 391, 394, 407, 415, 416, 429, 432, 441, 442, 463, 464, 483, 495, 533, 557, 585, 595, 616, 626, 648, 649, 652, 662, 685, 697, 716, 785, 790, 794, 801, 810, 821, 826, 844, 846, 853, 879, 891, 895, 895, 897, 928], "ζ = 1/4*": [35, 40, 57, 65, 81, 85, 93, 106, 108, 112, 119, 122, 126, 137, 141, 146, 148, 160, 161, 168, 173, 189, 200, 206, 211, 227, 235, 247, 251, 259, 268, 272, 294, 294, 301, 315, 327, 340, 355, 367, 371, 378, 386, 396, 407, 415, 421, 426, 432, 437, 442, 451, 481, 488, 495, 523, 568, 584, 594, 606, 632, 649, 649, 652, 663, 682, 699, 712, 786, 791, 795, 801, 811, 820, 827, 839, 848, 852, 880, 889, 894, 897, 903, 925], "ζ = 1/2": [56, 58, 66, 73, 76, 83, 99, 103, 105, 113, 119, 122, 136, 140, 146, 149, 153, 153, 158, 163, 168, 170, 192, 194, 212, 221, 241, 246, 252, 253, 260, 274, 302, 303, 311, 328, 335, 339, 351, 353, 372, 374, 397, 399, 403, 414, 415, 421, 432, 436, 442, 450, 490, 493, 499, 510, 580, 586, 591, 594, 636, 647, 651, 652, 666, 678, 701, 707, 787, 791, 796, 800, 811, 819, 831, 833, 848, 850, 882, 887, 895, 897, 910, 921]}}, "density_of_states": {"bin_width_cm-1": 50, "percent_of_modes": [0, 8, 11, 8, 7, 6, 6, 7, 8, 2, 3, 4, 3, 5, 2, 3, 7, 6, 3]}, "mean_frequency_cm-1": 427, "mean_frequency_by_element_cm-1": {"Sr": 128, "Al": 491, "O": 469}, "debye_temperature_of_the_mean_frequency_K": 818, "widest_gap_cm-1": 35, "branch_groups": [{"branches": 68, "range_cm-1": [0, 742], "kinetic_energy_percent": {"O": 53, "Al": 29, "Sr": 18}}, {"branches": 16, "range_cm-1": [777, 938], "kinetic_energy_percent": {"O": 75, "Al": 25}}], "zero_point_energy_meV_per_atom": 79.3, "vibrational_free_energy_meV_per_atom": {"50 K": 79, "100 K": 78, "200 K": 69, "298 K": 54, "600 K": -26, "1000 K": -184}, "vibrational_entropy_J_per_K_mol_atoms": {"50 K": 1.3, "100 K": 4.7, "200 K": 11.7, "298 K": 17.9, "600 K": 31.9, "1000 K": 43.8}, "isochoric_heat_capacity_J_per_K_mol_atoms": {"50 K": 2.9, "100 K": 7.2, "200 K": 13.4, "298 K": 17.4, "600 K": 22.3, "1000 K": 23.9}, "isochoric_specific_heat_at_298_K_J_per_g_K": 0.591, "mean_on_site_force_constant_N_per_m": {"Sr": 105, "Al": 475, "O": 272}, "rms_displacement_along_one_axis_at_298_K_Å": {"Sr": 0.091, "Al": 0.072, "O": 0.097}, "rms_displacement_along_one_axis_at_0_K_Å": {"Sr": 0.042, "Al": 0.044, "O": 0.059}, "rms_displacement_by_axis_at_298_K_Å": {"Sr": {"a": 0.092, "b": 0.092, "c": 0.089}, "Al": {"a": 0.07, "b": 0.071, "c": 0.075}, "O": {"a": 0.092, "b": 0.096, "c": 0.102}}}, "measured": ["Measured: heat capacity 119.03 J/(mol K) (298 K).", "Measured: heat capacity 17.004 J/(K·mol of atoms) (298 K).", "Measured: standard entropy 108.8 J/(mol K) (298 K)."], "structure": {"cell": {"a": 5.164, "b": 8.808, "c": 8.445, "beta": 93.5}, "sites": [["Sr", "2a", 0.199, 0, 0.0303], ["Sr", "2a", 0.2516, 0.9929, 0.4898], ["Al", "2a", 0.2, 0.323, 0.32], ["Al", "2a", 0.2222, 0.3247, 0.7082], ["Al", "2a", 0.2713, 0.6547, 0.2], ["Al", "2a", 0.2883, 0.662, 0.8099], ["O", "2a", 0.0623, 0.1985, 0.8287], ["O", "2a", 0.0979, 0.8276, 0.7941], ["O", "2a", 0.1016, 0.5093, 0.7322], ["O", "2a", 0.1181, 0.275, 0.5131], ["O", "2a", 0.3439, 0.5027, 0.3282], ["O", "2a", 0.3541, 0.6064, 0.0082], ["O", "2a", 0.4083, 0.1769, 0.2687], ["O", "2a", 0.4369, 0.8218, 0.2639]], "relaxed_in": "r²SCAN", "starting_structure": "a measured one from the Crystallography Open Database"}, "ground_state": {"method": "r²SCAN", "program": "dft", "energy_above_hull_meV_per_atom": 0, "magnetic_order": "none"}, "notes_on_the_results": {"notes": ["The zone's boundary is listed only where a wave doubles the cell. The softest mode there has 55% of its kinetic energy on Sr and 39% on O. O moves furthest."]}, "run_times": {"this_property": ["r²SCAN single point (28 atoms, 32 k-points): 26 s on 4 vCPUs (AMD EPYC).", "r²SCAN single point, 546 runs: from 7 s (28 atoms, 32 k-points) to 92 s (112 atoms, 8 k-points) on 16 vCPUs, summing to 3.6 h.", "r²SCAN DFPT permittivity and Born charges with their ground state (28 atoms, 24 k-points, further k-points of its own for the field's response): 24 s on 16 vCPUs (AMD EPYC).", "phonopy, phonon spectrum and thermal properties from given force constants (28 atoms): 9 s on 4 vCPUs (AMD EPYC).", "phonopy, phonon density of states from given force constants (28 atoms): 5 s on 4 vCPUs (AMD EPYC).", "phonopy, phonon dispersion from given force constants (28 atoms): 3 s on 4 vCPUs (AMD EPYC).", "Together these used 58 vCPU-hours."]}}